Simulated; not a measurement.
{"formula": "La2AgGa4Al3", "space_group": "P-4m2", "property": "Bader charges", "method": {"name": "r²SCAN, with Bader's analysis of the density", "program": "our DFT code", "known_error": "In our tests on over 100 crystals, our DFT code's and VASP's mean charges of an element differed by 0.01 e in the median, and by about 0.3 e at most, in perchlorates, where our DFT code's match a calculation with all the electrons."}, "notes": ["Sites are numbered by element in the order of the structure's list, and are given only where an element's atoms differ by 0.05 e or more.", "A Bader charge is not an oxidation state: in a salt it's usually smaller, and in an alloy it also counts how the atoms share the space.", "Our own script averages the atoms' charges, and gives any maximum of the density on a bond between two like atoms of a non-metal or metalloid to those atoms.", "Electrons between the atoms, as in an electride, count as an atom's unless the density has a maximum there."], "structure": {"cell": {"a": 4.383, "c": 10.713}, "sites": [["La", "2g", 0, 0.5, 0.2545], ["Ag", "1a", 0, 0, 0], ["Ga", "1c", 0.5, 0.5, 0.5], ["Ga", "1d", 0, 0, 0.5], ["Ga", "2g", 0, 0.5, 0.8629], ["Al", "1b", 0.5, 0.5, 0], ["Al", "2g", 0, 0.5, 0.6305]], "relaxed_in": "r²SCAN", "starting_structure": "a calculated one from the Alexandria database"}, "values": {"mean_charges_e": {"La": 1.43, "Ag": -0.63, "Ga": -1.33, "Al": 1.02}, "charges_of_unlike_sites_e": {"Ga1": -1.31, "Ga2": -1.29, "Ga3": -1.36}, "mean_basin_volumes_Å3": {"La": 23.4, "Ag": 22.0, "Ga": 24.8, "Al": 12.6}}, "ground_state": {"method": "r²SCAN", "program": "our DFT code", "energy_above_hull_meV_per_atom": 30, "magnetic_order": "none"}, "run_times": {"this_property": ["Our DFT code, r²SCAN single point with Bader charges (10 atoms, 432 k-points): 45 s on 4 vCPUs (AMD EPYC)."]}}